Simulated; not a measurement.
{"formula": "Nb2V3W", "space_group": "R-3m", "property": "plasma frequency and Fermi velocity", "method": {"name": "r²SCAN", "program": "The DFT code and BoltzTraP2 26.3.1", "known_error": "In our tests on 28 metals, its plasma frequencies missed the measured ones by 13% in the median and were mostly too high, most of all in the magnets Fe and FeSn, at 1.7 and 2.6 times the measured."}, "notes": ["BoltzTraP2 interpolated the bands from 580 irreducible k-points. The sums over the Fermi surface are at 300 K, without spin–orbit coupling. The plasma frequency is Drude's, unscreened. All electrons are taken to have one mean free path λ, which isn't calculated. Correlations that make electrons heavier are left out."], "values": {"plasma_frequency_eV": 3.08, "rms_fermi_velocity_1e5_m_per_s": 3.74, "resistivity_times_mean_free_path_1e-16_ohm_m2": 22.9, "lowest_plasma_frequency_eV": 2.77, "highest_plasma_frequency_eV": 3.63, "resistivity_times_mean_free_path_along_best_axis_1e-16_ohm_m2": 19.9, "resistivity_times_mean_free_path_along_worst_axis_1e-16_ohm_m2": 24.8}, "structure": {"cell": {"a": 5.097, "c": 12.538}, "sites": [["Nb", "6c", 0, 0, 0.3755], ["V", "9d", 0.5, 0, 0.5], ["W", "3a", 0, 0, 0]], "relaxed_in": "r²SCAN", "starting_structure": "a calculated one from the Alexandria database"}, "ground_state": {"method": "r²SCAN", "program": "dft", "energy_above_hull_meV_per_atom": 0, "magnetic_order": "none"}, "notes_on_the_results": {"notes": ["The plasma frequency is 2.77 eV in the ab plane and 3.63 along c, with a root mean square of 3.08. On their own k-mesh, these sums have 0.41 states per eV and atom at the Fermi level.", "The resistivity times λ is 24.8 × 10⁻¹⁶ Ω m² in the ab plane and 19.9 along c, with a harmonic mean of 22.9."]}, "run_times": {"this_property": ["r²SCAN single point with band energies, 4 runs (6 atoms, 8×8×8 k-mesh): from 12 s (bands at 85 k-points) to 23 s (bands at 320 k-points) on 4 vCPUs (AMD EPYC), summing to 71 s.", "r²SCAN single point with band energies (6 atoms, 8×8×8 k-mesh, bands at 580 k-points): 11 s on 16 vCPUs (AMD EPYC).", "BoltzTraP2, band interpolation and Boltzmann transport, 3 runs (6 atoms): from 5 s (6 bands, 231 irreducible k-points) to 8 s (6 bands, 580 irreducible k-points) on 4 vCPUs (AMD EPYC), summing to 19 s.", "Together these used 8.9 vCPU-minutes."]}}